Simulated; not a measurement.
{"formula": "Na2SrV4O12", "space_group": "P4/nbm", "property": "shifts of the vibrations at Γ with pressure", "method": {"name": "harmonic modes at Γ, from force constants by perturbation theory in r²SCAN, in cells with 2% less and more volume, with the shape and atoms relaxed", "program": "The DFT code, with our own scripts for the modes and their slopes", "known_error": "In our tests on 14 insulators without moments, half of 62 measured slopes, all under 10 cm⁻¹ per GPa, were met within 0.4, and nine in ten within 1.1."}, "notes": ["A Grüneisen parameter is −d ln ν/d ln V, and a slope is that times the frequency over the bulk modulus, both at zero pressure and 0 K.", "Under 50 cm⁻¹ neither a Grüneisen parameter nor a slope counts as a value, since a small error in the forces can change them much.", "In our tests, two codes' Grüneisen parameters differed by up to 0.15 for lines above 170 cm⁻¹, and mostly by up to 0.4 for those from 90 to 150, and none under 90 was compared. For a line near 90 cm⁻¹ that pressure softens fast, they were −5.9 and −4.4.", "Polar modes are taken at their transverse frequencies.", "The remaining notes are on the crystal's structure and ground state.", "In a chromate or an alkali metal's vanadate, the gap in r²SCAN can be too wide, as four were by 15 to 23% in our tests."], "structure": {"origin_choice": 2, "cell": {"a": 10.561, "c": 4.97}, "sites": [["Na", "4e", 0, 0, 0], ["Sr", "2a", 0.25, 0.25, 0], ["V", "8l", 0.5332, 0.25, 0.5], ["O", "8m", 0.1326, 0.8674, 0.3451], ["O", "16n", 0.0529, 0.1818, 0.2651]], "relaxed_in": "r²SCAN", "starting_structure": "a measured one from the Crystallography Open Database"}, "values": {"highest_mode_slope_cm-1_per_GPa": 5.1, "highest_mode_gruneisen_parameter": 0.23, "least_gruneisen_parameter_of_modes_from_50_cm-1": -0.13, "modes": [{"frequency_cm-1": 47, "symmetry": "A2g", "allowed_in": "neither Raman nor infrared", "gruneisen_parameter": null, "slope_cm-1_per_GPa": null, "kinetic_energy_and_motion": "O 59%, V 25%, Sr 16%"}, {"frequency_cm-1": 77, "symmetry": "Eg", "allowed_in": "Raman", "gruneisen_parameter": 0.1, "slope_cm-1_per_GPa": 0.2, "kinetic_energy_and_motion": "V 41%, O 35%, Sr 24%; shifts V₄O₁₂ groups"}, {"frequency_cm-1": 80, "symmetry": "Eu", "allowed_in": "infrared", "gruneisen_parameter": 2.6, "slope_cm-1_per_GPa": 4.8, "kinetic_energy_and_motion": "Na 41%, O 36%, V 21%; turns V₄O₁₂ groups"}, {"frequency_cm-1": 89, "symmetry": "B2g", "allowed_in": "Raman", "gruneisen_parameter": 3.0, "slope_cm-1_per_GPa": 6.1, "kinetic_energy_and_motion": "O 58%, V 42%; shifts V₄O₁₂ groups"}, {"frequency_cm-1": 95, "symmetry": "A2u", "allowed_in": "infrared", "gruneisen_parameter": 1.4, "slope_cm-1_per_GPa": 3.0, "kinetic_energy_and_motion": "Na 75%"}, {"frequency_cm-1": 96, "symmetry": "B2u", "allowed_in": "neither Raman nor infrared", "gruneisen_parameter": 0.0, "slope_cm-1_per_GPa": 0.0, "kinetic_energy_and_motion": "V 45%, O 39%, Na 15%; turns V₄O₁₂ groups"}, {"frequency_cm-1": 99, "symmetry": "A2u", "allowed_in": "infrared", "gruneisen_parameter": 4.1, "slope_cm-1_per_GPa": 9.2, "kinetic_energy_and_motion": "O 73%; bends V₄O₁₂ groups"}, {"frequency_cm-1": 110, "symmetry": "A2u", "allowed_in": "infrared", "gruneisen_parameter": 0.3, "slope_cm-1_per_GPa": 0.6, "kinetic_energy_and_motion": "Sr 48%, Na 26%, O 20%"}, {"frequency_cm-1": 110, "symmetry": "Eu", "allowed_in": "infrared", "gruneisen_parameter": 1.9, "slope_cm-1_per_GPa": 4.8, "kinetic_energy_and_motion": "Na 59%, O 22%"}, {"frequency_cm-1": 113, "symmetry": "B1u", "allowed_in": "neither Raman nor infrared", "gruneisen_parameter": 3.1, "slope_cm-1_per_GPa": 8.0, "kinetic_energy_and_motion": "Na 98%"}, {"frequency_cm-1": 114, "symmetry": "Eg", "allowed_in": "Raman", "gruneisen_parameter": 1.9, "slope_cm-1_per_GPa": 4.8, "kinetic_energy_and_motion": "O 57%, V 35%; turns V₄O₁₂ groups"}, {"frequency_cm-1": 117, "symmetry": "A2g", "allowed_in": "neither Raman nor infrared", "gruneisen_parameter": 1.0, "slope_cm-1_per_GPa": 2.7, "kinetic_energy_and_motion": "Sr 72%"}, {"frequency_cm-1": 123, "symmetry": "A2g", "allowed_in": "neither Raman nor infrared", "gruneisen_parameter": 2.6, "slope_cm-1_per_GPa": 7.2, "kinetic_energy_and_motion": "O 59%, V 35%"}, {"frequency_cm-1": 123, "symmetry": "B1g", "allowed_in": "Raman", "gruneisen_parameter": 0.4, "slope_cm-1_per_GPa": 1.2, "kinetic_energy_and_motion": "V 57%, O 43%; bends V₄O₁₂ groups"}, {"frequency_cm-1": 127, "symmetry": "B2u", "allowed_in": "neither Raman nor infrared", "gruneisen_parameter": 1.6, "slope_cm-1_per_GPa": 4.6, "kinetic_energy_and_motion": "O 66%, V 26%; bends V₄O₁₂ groups"}, {"frequency_cm-1": 128, "symmetry": "A1u", "allowed_in": "neither Raman nor infrared", "gruneisen_parameter": 0.0, "slope_cm-1_per_GPa": 0.1, "kinetic_energy_and_motion": "V 59%, O 41%; bends V₄O₁₂ groups"}, {"frequency_cm-1": 133, "symmetry": "B2g", "allowed_in": "Raman", "gruneisen_parameter": 2.0, "slope_cm-1_per_GPa": 6.0, "kinetic_energy_and_motion": "O 76%, V 24%; bends V₄O₁₂ groups"}, {"frequency_cm-1": 143, "symmetry": "Eg", "allowed_in": "Raman", "gruneisen_parameter": 2.2, "slope_cm-1_per_GPa": 7.2, "kinetic_energy_and_motion": "O 37%, Sr 37%, V 26%"}, {"frequency_cm-1": 146, "symmetry": "Eu", "allowed_in": "infrared", "gruneisen_parameter": 1.8, "slope_cm-1_per_GPa": 6.1, "kinetic_energy_and_motion": "Sr 46%, Na 29%, O 15%"}, {"frequency_cm-1": 165, "symmetry": "A2u", "allowed_in": "infrared", "gruneisen_parameter": 0.6, "slope_cm-1_per_GPa": 2.1, "kinetic_energy_and_motion": "O 58%, Na 25%"}, {"frequency_cm-1": 165, "symmetry": "Eu", "allowed_in": "infrared", "gruneisen_parameter": 1.2, "slope_cm-1_per_GPa": 4.5, "kinetic_energy_and_motion": "O 58%, Na 25%; bends V₄O₁₂ groups"}, {"frequency_cm-1": 168, "symmetry": "B1u", "allowed_in": "neither Raman nor infrared", "gruneisen_parameter": 1.1, "slope_cm-1_per_GPa": 4.2, "kinetic_energy_and_motion": "O 73%, V 26%; bends V₄O₁₂ groups"}, {"frequency_cm-1": 180, "symmetry": "B2g", "allowed_in": "Raman", "gruneisen_parameter": 2.34, "slope_cm-1_per_GPa": 9.5, "kinetic_energy_and_motion": "O 92%; bends V₄O₁₂ groups"}, {"frequency_cm-1": 186, "symmetry": "B1u", "allowed_in": "neither Raman nor infrared", "gruneisen_parameter": 3.02, "slope_cm-1_per_GPa": 12.7, "kinetic_energy_and_motion": "Na 96%"}, {"frequency_cm-1": 187, "symmetry": "A1u", "allowed_in": "neither Raman nor infrared", "gruneisen_parameter": 3.0, "slope_cm-1_per_GPa": 12.8, "kinetic_energy_and_motion": "Na 93%"}, {"frequency_cm-1": 189, "symmetry": "A1g", "allowed_in": "Raman", "gruneisen_parameter": 1.04, "slope_cm-1_per_GPa": 4.5, "kinetic_energy_and_motion": "O 75%, V 25%; bends V₄O₁₂ groups"}, {"frequency_cm-1": 189, "symmetry": "Eg", "allowed_in": "Raman", "gruneisen_parameter": 1.22, "slope_cm-1_per_GPa": 5.2, "kinetic_energy_and_motion": "O 69%, Sr 20%; bends V₄O₁₂ groups"}, {"frequency_cm-1": 191, "symmetry": "A2u", "allowed_in": "infrared", "gruneisen_parameter": 0.66, "slope_cm-1_per_GPa": 2.9, "kinetic_energy_and_motion": "O 70%; bends V₄O₁₂ groups"}, {"frequency_cm-1": 192, "symmetry": "Eu", "allowed_in": "infrared", "gruneisen_parameter": 2.56, "slope_cm-1_per_GPa": 11.2, "kinetic_energy_and_motion": "Na 66%, O 15%"}, {"frequency_cm-1": 208, "symmetry": "B2u", "allowed_in": "neither Raman nor infrared", "gruneisen_parameter": 3.78, "slope_cm-1_per_GPa": 17.8, "kinetic_energy_and_motion": "Na 69%, V 19%"}, {"frequency_cm-1": 211, "symmetry": "Eu", "allowed_in": "infrared", "gruneisen_parameter": 3.83, "slope_cm-1_per_GPa": 18.4, "kinetic_energy_and_motion": "Na 58%, O 35%"}, {"frequency_cm-1": 215, "symmetry": "Eg", "allowed_in": "Raman", "gruneisen_parameter": 0.19, "slope_cm-1_per_GPa": 0.9, "kinetic_energy_and_motion": "O 84%; bends V₄O₁₂ groups"}, {"frequency_cm-1": 217, "symmetry": "A2u", "allowed_in": "infrared", "gruneisen_parameter": 3.78, "slope_cm-1_per_GPa": 18.7, "kinetic_energy_and_motion": "O 46%, Na 42%; bends V₄O₁₂ groups"}, {"frequency_cm-1": 234, "symmetry": "Eu", "allowed_in": "infrared", "gruneisen_parameter": 0.39, "slope_cm-1_per_GPa": 2.1, "kinetic_energy_and_motion": "O 75%; bends V₄O₁₂ groups"}, {"frequency_cm-1": 240, "symmetry": "Eg", "allowed_in": "Raman", "gruneisen_parameter": 0.26, "slope_cm-1_per_GPa": 1.4, "kinetic_energy_and_motion": "O 82%, V 17%; bends V₄O₁₂ groups"}, {"frequency_cm-1": 250, "symmetry": "Eu", "allowed_in": "infrared", "gruneisen_parameter": 0.45, "slope_cm-1_per_GPa": 2.6, "kinetic_energy_and_motion": "O 63%, V 34%; bends V₄O₁₂ groups"}, {"frequency_cm-1": 253, "symmetry": "B2u", "allowed_in": "neither Raman nor infrared", "gruneisen_parameter": 0.91, "slope_cm-1_per_GPa": 5.2, "kinetic_energy_and_motion": "O 64%, V 28%; bends V₄O₁₂ groups"}, {"frequency_cm-1": 255, "symmetry": "B2g", "allowed_in": "Raman", "gruneisen_parameter": 0.55, "slope_cm-1_per_GPa": 3.2, "kinetic_energy_and_motion": "O 78%, V 22%; bends V₄O₁₂ groups"}, {"frequency_cm-1": 257, "symmetry": "A2g", "allowed_in": "neither Raman nor infrared", "gruneisen_parameter": -0.13, "slope_cm-1_per_GPa": -0.8, "kinetic_energy_and_motion": "O 52%, V 46%; bends V₄O₁₂ groups"}, {"frequency_cm-1": 265, "symmetry": "A1g", "allowed_in": "Raman", "gruneisen_parameter": 0.49, "slope_cm-1_per_GPa": 3.0, "kinetic_energy_and_motion": "O 83%, V 17%; bends V₄O₁₂ groups"}, {"frequency_cm-1": 267, "symmetry": "B1u", "allowed_in": "neither Raman nor infrared", "gruneisen_parameter": 0.0, "slope_cm-1_per_GPa": 0.0, "kinetic_energy_and_motion": "O 86%; bends V₄O₁₂ groups"}, {"frequency_cm-1": 273, "symmetry": "Eg", "allowed_in": "Raman", "gruneisen_parameter": 0.7, "slope_cm-1_per_GPa": 4.3, "kinetic_energy_and_motion": "O 72%, V 25%; bends V₄O₁₂ groups"}, {"frequency_cm-1": 273, "symmetry": "B1g", "allowed_in": "Raman", "gruneisen_parameter": 0.33, "slope_cm-1_per_GPa": 2.0, "kinetic_energy_and_motion": "O 97%; bends V₄O₁₂ groups"}, {"frequency_cm-1": 290, "symmetry": "Eu", "allowed_in": "infrared", "gruneisen_parameter": 0.85, "slope_cm-1_per_GPa": 5.6, "kinetic_energy_and_motion": "O 86%; bends V₄O₁₂ groups"}, {"frequency_cm-1": 292, "symmetry": "A2g", "allowed_in": "neither Raman nor infrared", "gruneisen_parameter": 0.26, "slope_cm-1_per_GPa": 1.8, "kinetic_energy_and_motion": "O 71%, V 27%; bends V₄O₁₂ groups"}, {"frequency_cm-1": 297, "symmetry": "A1u", "allowed_in": "neither Raman nor infrared", "gruneisen_parameter": 1.15, "slope_cm-1_per_GPa": 7.8, "kinetic_energy_and_motion": "O 89%; bends V₄O₁₂ groups"}, {"frequency_cm-1": 336, "symmetry": "B1u", "allowed_in": "neither Raman nor infrared", "gruneisen_parameter": 0.26, "slope_cm-1_per_GPa": 2.0, "kinetic_energy_and_motion": "O 95%; bends V₄O₁₂ groups"}, {"frequency_cm-1": 337, "symmetry": "Eu", "allowed_in": "infrared", "gruneisen_parameter": 0.06, "slope_cm-1_per_GPa": 0.5, "kinetic_energy_and_motion": "O 79%, V 20%; bends V₄O₁₂ groups"}, {"frequency_cm-1": 341, "symmetry": "B2u", "allowed_in": "neither Raman nor infrared", "gruneisen_parameter": 0.11, "slope_cm-1_per_GPa": 0.9, "kinetic_energy_and_motion": "O 71%, V 29%; bends V₄O₁₂ groups"}, {"frequency_cm-1": 348, "symmetry": "A1g", "allowed_in": "Raman", "gruneisen_parameter": 0.24, "slope_cm-1_per_GPa": 1.9, "kinetic_energy_and_motion": "O 92%; bends V₄O₁₂ groups"}, {"frequency_cm-1": 350, "symmetry": "B1g", "allowed_in": "Raman", "gruneisen_parameter": 0.4, "slope_cm-1_per_GPa": 3.2, "kinetic_energy_and_motion": "O 89%; bends V₄O₁₂ groups"}, {"frequency_cm-1": 364, "symmetry": "Eg", "allowed_in": "Raman", "gruneisen_parameter": 0.18, "slope_cm-1_per_GPa": 1.5, "kinetic_energy_and_motion": "O 87%; bends V₄O₁₂ groups"}, {"frequency_cm-1": 366, "symmetry": "A2u", "allowed_in": "infrared", "gruneisen_parameter": 0.13, "slope_cm-1_per_GPa": 1.1, "kinetic_energy_and_motion": "O 77%, V 23%; bends V₄O₁₂ groups"}, {"frequency_cm-1": 367, "symmetry": "B2g", "allowed_in": "Raman", "gruneisen_parameter": 0.16, "slope_cm-1_per_GPa": 1.3, "kinetic_energy_and_motion": "O 84%, V 16%; bends V₄O₁₂ groups"}, {"frequency_cm-1": 372, "symmetry": "Eu", "allowed_in": "infrared", "gruneisen_parameter": 0.58, "slope_cm-1_per_GPa": 4.9, "kinetic_energy_and_motion": "O 89%; bends V₄O₁₂ groups"}, {"frequency_cm-1": 375, "symmetry": "B1u", "allowed_in": "neither Raman nor infrared", "gruneisen_parameter": 0.56, "slope_cm-1_per_GPa": 4.8, "kinetic_energy_and_motion": "O 87%; bends V₄O₁₂ groups"}, {"frequency_cm-1": 378, "symmetry": "A1u", "allowed_in": "neither Raman nor infrared", "gruneisen_parameter": 0.62, "slope_cm-1_per_GPa": 5.3, "kinetic_energy_and_motion": "O 92%; bends V₄O₁₂ groups"}, {"frequency_cm-1": 379, "symmetry": "Eg", "allowed_in": "Raman", "gruneisen_parameter": 0.53, "slope_cm-1_per_GPa": 4.6, "kinetic_energy_and_motion": "O 90%; bends V₄O₁₂ groups"}, {"frequency_cm-1": 386, "symmetry": "A1g", "allowed_in": "Raman", "gruneisen_parameter": 0.66, "slope_cm-1_per_GPa": 5.8, "kinetic_energy_and_motion": "O 98%; bends V₄O₁₂ groups"}, {"frequency_cm-1": 529, "symmetry": "B1u", "allowed_in": "neither Raman nor infrared", "gruneisen_parameter": 0.72, "slope_cm-1_per_GPa": 8.7, "kinetic_energy_and_motion": "O 74%, V 26%; stretches V–O symmetrically"}, {"frequency_cm-1": 535, "symmetry": "A1g", "allowed_in": "Raman", "gruneisen_parameter": 0.7, "slope_cm-1_per_GPa": 8.6, "kinetic_energy_and_motion": "O 73%, V 27%; stretches V–O symmetrically"}, {"frequency_cm-1": 568, "symmetry": "Eu", "allowed_in": "infrared", "gruneisen_parameter": 0.57, "slope_cm-1_per_GPa": 7.3, "kinetic_energy_and_motion": "O 59%, V 40%; stretches V–O"}, {"frequency_cm-1": 571, "symmetry": "Eg", "allowed_in": "Raman", "gruneisen_parameter": 0.54, "slope_cm-1_per_GPa": 7.0, "kinetic_energy_and_motion": "O 59%, V 41%; stretches V–O"}, {"frequency_cm-1": 611, "symmetry": "A2u", "allowed_in": "infrared", "gruneisen_parameter": 0.47, "slope_cm-1_per_GPa": 6.5, "kinetic_energy_and_motion": "V 54%, O 46%; stretches V–O"}, {"frequency_cm-1": 625, "symmetry": "B2g", "allowed_in": "Raman", "gruneisen_parameter": 0.44, "slope_cm-1_per_GPa": 6.2, "kinetic_energy_and_motion": "V 54%, O 46%; stretches V–O"}, {"frequency_cm-1": 644, "symmetry": "A2g", "allowed_in": "neither Raman nor infrared", "gruneisen_parameter": 0.24, "slope_cm-1_per_GPa": 3.5, "kinetic_energy_and_motion": "O 81%, V 19%; stretches V–O antisymmetrically"}, {"frequency_cm-1": 645, "symmetry": "B2u", "allowed_in": "neither Raman nor infrared", "gruneisen_parameter": 0.24, "slope_cm-1_per_GPa": 3.5, "kinetic_energy_and_motion": "O 81%, V 19%; stretches V–O antisymmetrically"}, {"frequency_cm-1": 790, "symmetry": "Eu", "allowed_in": "infrared", "gruneisen_parameter": 0.07, "slope_cm-1_per_GPa": 1.2, "kinetic_energy_and_motion": "O 78%, V 21%; stretches V–O"}, {"frequency_cm-1": 796, "symmetry": "Eg", "allowed_in": "Raman", "gruneisen_parameter": 0.06, "slope_cm-1_per_GPa": 1.1, "kinetic_energy_and_motion": "O 74%, V 26%; stretches V–O"}, {"frequency_cm-1": 801, "symmetry": "B1g", "allowed_in": "Raman", "gruneisen_parameter": 0.04, "slope_cm-1_per_GPa": 0.8, "kinetic_energy_and_motion": "O 76%, V 24%; stretches V–O"}, {"frequency_cm-1": 889, "symmetry": "A1u", "allowed_in": "neither Raman nor infrared", "gruneisen_parameter": 0.03, "slope_cm-1_per_GPa": 0.6, "kinetic_energy_and_motion": "O 94%; stretches V–O"}, {"frequency_cm-1": 915, "symmetry": "A2g", "allowed_in": "neither Raman nor infrared", "gruneisen_parameter": 0.19, "slope_cm-1_per_GPa": 3.9, "kinetic_energy_and_motion": "O 66%, V 34%; stretches V–O antisymmetrically"}, {"frequency_cm-1": 919, "symmetry": "B2u", "allowed_in": "neither Raman nor infrared", "gruneisen_parameter": 0.31, "slope_cm-1_per_GPa": 6.4, "kinetic_energy_and_motion": "O 66%, V 34%; stretches V–O antisymmetrically"}, {"frequency_cm-1": 925, "symmetry": "Eu", "allowed_in": "infrared", "gruneisen_parameter": 0.26, "slope_cm-1_per_GPa": 5.4, "kinetic_energy_and_motion": "O 67%, V 32%; stretches V–O antisymmetrically"}, {"frequency_cm-1": 927, "symmetry": "B1g", "allowed_in": "Raman", "gruneisen_parameter": 0.19, "slope_cm-1_per_GPa": 4.0, "kinetic_energy_and_motion": "O 95%; stretches V–O"}, {"frequency_cm-1": 929, "symmetry": "A2u", "allowed_in": "infrared", "gruneisen_parameter": 0.21, "slope_cm-1_per_GPa": 4.4, "kinetic_energy_and_motion": "O 64%, V 36%; stretches V–O antisymmetrically"}, {"frequency_cm-1": 944, "symmetry": "B2g", "allowed_in": "Raman", "gruneisen_parameter": 0.34, "slope_cm-1_per_GPa": 7.2, "kinetic_energy_and_motion": "O 66%, V 34%; stretches V–O antisymmetrically"}, {"frequency_cm-1": 946, "symmetry": "Eg", "allowed_in": "Raman", "gruneisen_parameter": 0.25, "slope_cm-1_per_GPa": 5.3, "kinetic_energy_and_motion": "O 80%, V 20%; stretches V–O"}, {"frequency_cm-1": 952, "symmetry": "Eu", "allowed_in": "infrared", "gruneisen_parameter": 0.22, "slope_cm-1_per_GPa": 4.7, "kinetic_energy_and_motion": "O 84%, V 16%; stretches V–O"}, {"frequency_cm-1": 955, "symmetry": "Eg", "allowed_in": "Raman", "gruneisen_parameter": 0.24, "slope_cm-1_per_GPa": 5.2, "kinetic_energy_and_motion": "O 74%, V 26%; stretches V–O antisymmetrically"}, {"frequency_cm-1": 970, "symmetry": "A1u", "allowed_in": "neither Raman nor infrared", "gruneisen_parameter": 0.22, "slope_cm-1_per_GPa": 4.9, "kinetic_energy_and_motion": "O 78%, V 22%; stretches V–O symmetrically"}, {"frequency_cm-1": 985, "symmetry": "B1u", "allowed_in": "neither Raman nor infrared", "gruneisen_parameter": 0.24, "slope_cm-1_per_GPa": 5.4, "kinetic_energy_and_motion": "O 80%, V 20%; stretches V–O symmetrically"}, {"frequency_cm-1": 986, "symmetry": "A1g", "allowed_in": "Raman", "gruneisen_parameter": 0.23, "slope_cm-1_per_GPa": 5.1, "kinetic_energy_and_motion": "O 79%, V 21%; stretches V–O symmetrically"}], "bulk_modulus_GPa": 44, "percent_change_of_axes_for_1_percent_of_volume": {"a": 0.25, "c": 0.49}}, "ground_state": {"method": "r²SCAN", "program": "dft", "energy_above_hull_meV_per_atom": 0, "magnetic_order": "none"}, "notes_on_the_results": {"notes": ["A separate calculation of its harmonic spectrum, by frozen waves, found no imaginary mode at its own wavevectors."]}, "run_times": {"this_property": ["r²SCAN relaxation in a fixed cell, 5 runs (38 atoms, 72 k-points): from 16 s (2 steps) to 1.7 min (4 steps) on 16 vCPUs (Intel Xeon), summing to 4.2 min.", "r²SCAN DFPT Γ-point phonons with their ground state, 3 runs (38 atoms, 24 k-points): 1.7 to 2.5 min each on 16 vCPUs (Intel Xeon), summing to 6.5 min.", "Together these used 2.8 vCPU-hours."]}}